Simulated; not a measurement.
{"formula": "C8H14Cl4CuN4S2", "space_group": "P-1", "property": "Bader charges", "method": {"name": "r²SCAN+rVV10, with Bader's analysis of the density", "program": "our DFT code", "known_error": "In our tests on over 100 crystals, our DFT code's and VASP's mean charges of an element differed by 0.01 e in the median, and by about 0.3 e at most, in perchlorates, where our DFT code's match a calculation with all the electrons."}, "notes": ["Sites are numbered by element in the order of the structure's list, and are given only where an element's atoms differ by 0.05 e or more.", "A Bader charge is not an oxidation state: in a salt it's usually smaller, and in an alloy it also counts how the atoms share the space.", "Our own script averages the atoms' charges, and gives any maximum of the density on a bond between two like atoms of a non-metal or metalloid to those atoms.", "The remaining notes are on the crystal's structure and ground state.", "r²SCAN binds monovalent Cu in halides too weakly against divalent Cu and the metal, by 0.3 to 0.5 eV for each Cu atom in our tests against measurement. So it makes the real CuCl, CuBr and CuI unstable, and halides with less Cu too stable.", "Without a U, the gap in r²SCAN+rVV10 of a compound with moments on an open d shell can be several times too narrow.", "r²SCAN+rVV10 can choose the wrong magnetic order, or give one to a crystal that really has none."], "caution": "The crystal's structure or ground state is in some doubt; see the notes after the results.", "values": {"mean_charges_e": {"Cu": 0.96, "C": 0.32, "N": -1.33, "H": 0.26, "S": 0.35, "Cl": -0.64}, "charges_of_unlike_sites_e": {"C1": 0.0, "C2": 1.04, "C3": -0.18, "C4": 0.41, "C5": -0.01, "C6": 0.42, "C7": 1.04, "C8": -0.19, "H1": 0.05, "H2": 0.05, "H3": 0.5, "H4": 0.07, "H5": 0.49, "H6": 0.06, "H7": 0.5, "H8": 0.51, "H9": 0.17, "H10": 0.49, "H11": 0.03, "H12": 0.08, "H13": 0.15, "H14": 0.5}, "mean_basin_volumes_Å3": {"Cu": 12.9, "C": 9.5, "N": 15.0, "H": 4.9, "S": 25.2, "Cl": 31.8}}, "structure": {"cell": {"a": 7.681, "b": 8.405, "c": 13.456, "alpha": 105.26, "beta": 100.24, "gamma": 102.46}, "sites": [["Cu", "2i", 0.0396, 0.0675, 0.2405], ["C", "2i", 0.1607, 0.722, 0.5383], ["C", "2i", 0.2337, 0.4015, 0.0148], ["C", "2i", 0.2912, 0.6799, 0.9815], ["C", "2i", 0.3054, 0.5531, 0.9005], ["C", "2i", 0.3468, 0.562, 0.7982], ["C", "2i", 0.3382, 0.7398, 0.5078], ["C", "2i", 0.4771, 0.1911, 0.6007], ["C", "2i", 0.492, 0.7068, 0.5524], ["N", "2i", 0.196, 0.2664, 0.0479], ["N", "2i", 0.2741, 0.3973, 0.9216], ["N", "2i", 0.3587, 0.7976, 0.4216], ["N", "2i", 0.4313, 0.1389, 0.6792], ["H", "2i", 0.1217, 0.8422, 0.5523], ["H", "2i", 0.051, 0.6245, 0.4743], ["H", "2i", 0.1776, 0.2815, 0.1226], ["H", "2i", 0.1696, 0.6854, 0.6104], ["H", "2i", 0.2122, 0.1537, 0.0053], ["H", "2i", 0.2251, 0.4917, 0.7326], ["H", "2i", 0.2741, 0.2841, 0.8699], ["H", "2i", 0.2521, 0.8249, 0.3773], ["H", "2i", 0.3073, 0.8127, 0.987], ["H", "2i", 0.3002, 0.124, 0.6871], ["H", "2i", 0.4585, 0.5046, 0.7834], ["H", "2i", 0.3868, 0.6953, 0.8], ["H", "2i", 0.4807, 0.3352, 0.3788], ["H", "2i", 0.4843, 0.9124, 0.2788], ["S", "2i", 0.2361, 0.6064, 0.0845], ["S", "2i", 0.3353, 0.2538, 0.513], ["Cl", "2i", 0.0135, 0.1393, 0.6803], ["Cl", "2i", 0.1272, 0.3548, 0.2843], ["Cl", "2i", 0.2562, 0.9875, 0.8462], ["Cl", "2i", 0.2899, 0.0179, 0.1906]], "relaxed_in": "r²SCAN+rVV10", "starting_structure": "a measured one from the Crystallography Open Database"}, "ground_state": {"method": "r²SCAN+rVV10", "program": "our DFT code", "energy_above_hull_meV_per_atom": 198, "magnetic_order": "ferromagnetic", "kind_of_order_is_decided_in_this_method": false}, "notes_on_the_results": {"notes": ["The remaining notes are on the crystal's structure and ground state.", "The magnetic order is undecided, since the lowest states are too close to rank with confidence.", "The gap depends on the order: in r²SCAN+rVV10 and on the same k-points, another state, with opposed spins and no net moment, has a gap that is 0.08 eV wider."]}, "run_times": {"this_property": ["Our DFT code, r²SCAN+rVV10 single point with Bader charges (66 atoms, 64 k-points, spin-polarised): 3.7 min on 16 vCPUs (Intel Xeon)."]}}